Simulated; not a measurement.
{"series": "Core levels after a step on amorphous SiO₂ with 4.1 OH per nm²: first SiL₄ binds at O–H and loses L as HL; and in this step H₂O replaces the grafted group's L with OH, releasing HL", "what_changes": "the ligand L", "about": "These values are gathered from the members' own records, and the series may have further members that aren't given here. A pair of members is compared in the methods that have both. The methods disagree on it if two put it in opposite orders, each by more than any stated margin, and it's otherwise too close to tell if one is within that margin. Signs are counted likewise. A percentage is null where the mean size is within the margin. Agreement between methods doesn't show that they're right.", "quantities": [{"quantity": "Si 2p3/2 binding energy from the clean face's vacuum level, in eV", "methods_and_checks": ["Plane-wave PAW DFT in VASP 6.6.1, as the difference of total energies with and without a core hole, corrected on a surface for the hole's periodic images. Each functional takes the same structure, which r²SCAN+rVV10 in our DFT code relaxed, mostly from a learned potential's proposal. Each element's binding energies are tied to one measured line, so the functionals' agreement on their size shows little, and it's their changes between members that test them. The runs have a frozen core, and on our test molecules r²SCAN's 2p shifts of Al, Si, P and S were on average 6 to 7% larger than all-electron PySCF's, by up to 0.6 eV, and some metals' were off by as large a share or more. A small shift whose initial- and final-state parts nearly cancel can be off by a larger one. A member with unlike atoms of an element gives the sort that its note names. Unless the quantity names an element, that atom can be of another element from one member to the next, as the one that binds comes first. Outside metals each face has its own zero, its vacuum level, so a change of binding energy between faces includes that of their potentials, and spectra wouldn't show it as it stands. Members can differ in their site and coverage, and their own records have the known errors."], "members": [{"member": "Cl", "note": "2p3/2 of Si in Cl2HOSi, bonded to O and 2 Cl, and to O of the surface; its sort is unchecked against measurements", "r²SCAN": 109.09, "HSE06": 109.16, "PBEsol": 108.84}, {"member": "OEt", "note": "2p3/2 of Si in C4H11O3Si, bonded to 3 O, and to O of the surface; its sort is unchecked against measurements", "r²SCAN": 108.16, "HSE06": 108.21, "PBEsol": 107.95}, {"member": "OMe", "note": "2p3/2 of Si in C2H7O3Si, bonded to 3 O, and to O of the surface; its sort is unchecked against measurements", "r²SCAN": 108.19, "HSE06": 108.24, "PBEsol": 107.98}], "agreement": {"margin": 0.1, "all methods": {"on_each_member's_sign": {"agree": 3, "disagree": 0}, "on_each_pair's_order": {"agree": 2, "disagree": 0, "too_close_to_tell": 1}}, "HSE06 against r²SCAN": {"on_each_member's_sign": {"agree": 3, "disagree": 0}, "on_each_pair's_order": {"agree": 2, "disagree": 0, "too_close_to_tell": 1}, "mean_difference": 0.0567, "mean_absolute_difference_as_percent_of_the_mean_size": 0.1, "mean_absolute_difference_in_changes_between_members_as_percent_of_their_mean_size": 2.2}, "PBEsol against r²SCAN": {"on_each_member's_sign": {"agree": 3, "disagree": 0}, "on_each_pair's_order": {"agree": 2, "disagree": 0, "too_close_to_tell": 1}, "mean_difference": -0.223, "mean_absolute_difference_as_percent_of_the_mean_size": 0.2, "mean_absolute_difference_in_changes_between_members_as_percent_of_their_mean_size": 4.3}}}, {"quantity": "O 1s binding energy from the clean face's vacuum level, in eV", "methods_and_checks": ["Plane-wave PAW DFT in VASP 6.6.1, as the difference of total energies with and without a core hole, corrected on a surface for the hole's periodic images. Each functional takes the same structure, which r²SCAN+rVV10 in our DFT code relaxed, mostly from a learned potential's proposal. Each element's binding energies are tied to one measured line, so the functionals' agreement on their size shows little, and it's their changes between members that test them. The runs have a frozen core, and on our test molecules r²SCAN's 2p shifts of Al, Si, P and S were on average 6 to 7% larger than all-electron PySCF's, by up to 0.6 eV, and some metals' were off by as large a share or more. A small shift whose initial- and final-state parts nearly cancel can be off by a larger one. A member with unlike atoms of an element gives the sort that its note names. Unless the quantity names an element, that atom can be of another element from one member to the next, as the one that binds comes first. Outside metals each face has its own zero, its vacuum level, so a change of binding energy between faces includes that of their potentials, and spectra wouldn't show it as it stands. Members can differ in their site and coverage, and their own records have the known errors."], "members": [{"member": "Cl", "note": "1s of O in Cl2HOSi, bonded to H and Si; its sort is unchecked against measurements", "r²SCAN": 538.31, "HSE06": 538.3, "PBEsol": 538.25}, {"member": "OEt", "note": "1s of O in C4H11O3Si, bonded to C and Si; the mean of 1 at 537.80 and 1 at 538.09 in r²SCAN; its sort is unchecked against measurements", "r²SCAN": 537.94, "HSE06": 537.94, "PBEsol": 538.01}, {"member": "OMe", "note": "1s of O in C2H7O3Si, bonded to C and Si; the mean of 1 at 538.02 and 1 at 538.35 in r²SCAN; its sort is unchecked against measurements", "r²SCAN": 538.19, "HSE06": 538.18, "PBEsol": 538.26}], "agreement": {"margin": 0.1, "all methods": {"on_each_member's_sign": {"agree": 3, "disagree": 0}, "on_each_pair's_order": {"agree": 2, "disagree": 0, "too_close_to_tell": 1}}, "HSE06 against r²SCAN": {"on_each_member's_sign": {"agree": 3, "disagree": 0}, "on_each_pair's_order": {"agree": 3, "disagree": 0}, "mean_difference": -0.00667, "mean_absolute_difference_as_percent_of_the_mean_size": 0.0, "mean_absolute_difference_in_changes_between_members_as_percent_of_their_mean_size": 2.7}, "PBEsol against r²SCAN": {"on_each_member's_sign": {"agree": 3, "disagree": 0}, "on_each_pair's_order": {"agree": 2, "disagree": 0, "too_close_to_tell": 1}, "mean_difference": 0.0267, "mean_absolute_difference_as_percent_of_the_mean_size": 0.0, "mean_absolute_difference_in_changes_between_members_as_percent_of_their_mean_size": 35.1}}}, {"quantity": "shift from the substrate's own line, of a surface atom that the species has changed, in eV", "methods_and_checks": ["Plane-wave PAW DFT in VASP 6.6.1, as the difference of total energies with and without a core hole, corrected on a surface for the hole's periodic images. Each functional takes the same structure, which r²SCAN+rVV10 in our DFT code relaxed, mostly from a learned potential's proposal. Each element's binding energies are tied to one measured line, so the functionals' agreement on their size shows little, and it's their changes between members that test them. The runs have a frozen core, and on our test molecules r²SCAN's 2p shifts of Al, Si, P and S were on average 6 to 7% larger than all-electron PySCF's, by up to 0.6 eV, and some metals' were off by as large a share or more. A small shift whose initial- and final-state parts nearly cancel can be off by a larger one. A member with unlike atoms of an element gives the sort that its note names. Unless the quantity names an element, that atom can be of another element from one member to the next, as the one that binds comes first. Outside metals each face has its own zero, its vacuum level, so a change of binding energy between faces includes that of their potentials, and spectra wouldn't show it as it stands. Members can differ in their site and coverage, and their own records have the known errors."], "members": [{"member": "Cl", "note": "1s of surface O bonded to Si, and to Si of the species; its sort is unchecked against measurements", "r²SCAN": 0.09, "HSE06": 0.12, "PBEsol": 0.11}, {"member": "OEt", "note": "1s of surface O bonded to Si, and to Si of the species; its sort is unchecked against measurements", "r²SCAN": -0.24, "HSE06": -0.22, "PBEsol": -0.22}, {"member": "OMe", "note": "1s of surface O bonded to Si, and to Si of the species; its sort is unchecked against measurements", "r²SCAN": -0.18, "HSE06": -0.16, "PBEsol": -0.15}], "agreement": {"margin": 0.1, "all methods": {"on_each_member's_sign": {"agree": 2, "disagree": 0, "too_close_to_tell": 1}, "on_each_pair's_order": {"agree": 2, "disagree": 0, "too_close_to_tell": 1}}, "HSE06 against r²SCAN": {"on_each_member's_sign": {"agree": 2, "disagree": 0, "too_close_to_tell": 1}, "on_each_pair's_order": {"agree": 2, "disagree": 0, "too_close_to_tell": 1}, "mean_difference": 0.0233, "mean_absolute_difference_as_percent_of_the_mean_size": 13.7, "mean_absolute_difference_in_changes_between_members_as_percent_of_their_mean_size": 3.0}, "PBEsol against r²SCAN": {"on_each_member's_sign": {"agree": 2, "disagree": 0, "too_close_to_tell": 1}, "on_each_pair's_order": {"agree": 2, "disagree": 0, "too_close_to_tell": 1}, "mean_difference": 0.0233, "mean_absolute_difference_as_percent_of_the_mean_size": 13.7, "mean_absolute_difference_in_changes_between_members_as_percent_of_their_mean_size": 3.0}}}, {"quantity": "C 1s binding energy from the clean face's vacuum level, in eV", "methods_and_checks": ["Plane-wave PAW DFT in VASP 6.6.1, as the difference of total energies with and without a core hole, corrected on a surface for the hole's periodic images. Each functional takes the same structure, which r²SCAN+rVV10 in our DFT code relaxed, mostly from a learned potential's proposal. Each element's binding energies are tied to one measured line, so the functionals' agreement on their size shows little, and it's their changes between members that test them. The runs have a frozen core, and on our test molecules r²SCAN's 2p shifts of Al, Si, P and S were on average 6 to 7% larger than all-electron PySCF's, by up to 0.6 eV, and some metals' were off by as large a share or more. A small shift whose initial- and final-state parts nearly cancel can be off by a larger one. A member with unlike atoms of an element gives the sort that its note names. Unless the quantity names an element, that atom can be of another element from one member to the next, as the one that binds comes first. Outside metals each face has its own zero, its vacuum level, so a change of binding energy between faces includes that of their potentials, and spectra wouldn't show it as it stands. Members can differ in their site and coverage, and their own records have the known errors."], "members": [{"member": "OEt", "note": "1s of C in C4H11O3Si, bonded to 2 H, O and C; its sort is unchecked against measurements", "r²SCAN": 292.14, "HSE06": 292.19, "PBEsol": 292.09}, {"member": "OMe", "note": "1s of C in C2H7O3Si, bonded to 3 H and O; its sort is unchecked against measurements", "r²SCAN": 292.16, "HSE06": 292.2, "PBEsol": 292.08}], "agreement": {"margin": 0.1, "all methods": {"on_each_member's_sign": {"agree": 2, "disagree": 0}, "on_each_pair's_order": {"agree": 0, "disagree": 0, "too_close_to_tell": 1}}, "HSE06 against r²SCAN": {"on_each_member's_sign": {"agree": 2, "disagree": 0}, "on_each_pair's_order": {"agree": 0, "disagree": 0, "too_close_to_tell": 1}, "mean_difference": 0.045, "mean_absolute_difference_as_percent_of_the_mean_size": 0.0, "mean_absolute_difference_in_changes_between_members_as_percent_of_their_mean_size": null}, "PBEsol against r²SCAN": {"on_each_member's_sign": {"agree": 2, "disagree": 0}, "on_each_pair's_order": {"agree": 0, "disagree": 0, "too_close_to_tell": 1}, "mean_difference": -0.065, "mean_absolute_difference_as_percent_of_the_mean_size": 0.0, "mean_absolute_difference_in_changes_between_members_as_percent_of_their_mean_size": null}}}]}